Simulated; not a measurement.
{"formula": "PbSe", "space_group": "Fm-3m", "property": "the optical frequencies, with the atoms that move in each", "method": {"name": "lattice dynamics at Γ, starting from the crystal as relaxed in HSE06+D3", "program": "our DFT code", "run_in": "HSE06+D3", "as_run": ["Our DFT code calculated the vibrations at Γ by perturbation theory in HSE06+D3, for the relaxed crystal."], "in_general": "The harmonic frequencies at the zone centre of the primitive cell are calculated in the ground state's own method and magnetic order, for a metal or an insulator. They leave out the longitudinal shift, anharmonicity and the rest of the zone, so they can't show that a crystal is stable. Against 15 or more crystals' measurements, r²SCAN's and HSE06's highest frequency was typically 2 or 3% off, more if soft. Our DFT code gives the force constants, or VASP the forces on displaced atoms, from which our own scripts take them. The scripts impose the crystal's symmetry and the acoustic sum rule, and find the modes."}, "notes": ["Our DFT code calculated the vibrations at Γ by perturbation theory in HSE06+D3, for the relaxed crystal."], "values": {"lowest_optical_vibration_at_Γ_in_cm⁻¹": 57, "highest_vibration_at_Γ_without_the_longitudinal_shift_in_cm⁻¹": 57}, "structure": {"cell": {"a": 6.064}, "sites": [["Pb", "4a", 0, 0, 0], ["Se", "4b", 0.5, 0.5, 0.5]], "relaxed_in": "HSE06+D3", "starting_structure": "a measured one from the Crystallography Open Database"}, "notes_on_the_results": {"notes": ["Optical vibrations at Γ in cm⁻¹: 57 (×3). Its kinetic energy is 72% Se and 28% Pb. In a polar crystal these are the transverse frequencies.", "Each element's frequency in cm⁻¹, if one of its atoms moved in every primitive cell, all in step, with the other atoms held, as a root mean square over sites and directions: Pb 30 and Se 49. The root mean square of all the frequencies at Γ, with the three acoustic ones as zero, is 40 cm⁻¹."]}, "run_times": {"this_calculation": ["Our DFT code, HSE06+D3 DFPT Γ-point phonons with their ground state (2 atoms, 9×9×9 k-mesh): 45 s on 32 vCPUs (AMD EPYC)."]}}